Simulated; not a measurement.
{"material": "amorphous TiZrO₄ on InAlAs₂", "family": "amorphous insulators on silicon, germanium and other cubic channels", "design": {"channel": "InAlAs2", "host": "Ti", "guest": "Zr", "share": 0.5, "nitrogen": 0}, "what": "one periodic stack of amorphous TiZrO₄ and InAlAs₂(001), with two interfaces", "formula": "Al24In24Ti23Zr23As40O104", "method": "A stack is periodic, with two abrupt interfaces on InAlAs₂(001), and has no native oxide, interlayer, hydrogen or fixed charge. Both of the channel's faces end in Al and In. The insulator has just enough extra anions to take the electrons of the faces' cut bonds. The channel is an unstrained, ordered cell of eight atoms, and not a random alloy. The insulator was melted and quenched between the faces by the learned potential PET-MAD, with every mass set to 25 u, under restraints that keep the channel whole, its back bonds free of anions, the anions apart and the film unpolarised. Then r²SCAN relaxed it for up to about eight steps at one k-point, with the channel's inner planes held, and lined up the two sides by the potentials at their atoms. The insulator's edges are medians over 6 cells of the glass alone, which PET-MAD quenched and r²SCAN relaxed. They are from PBE0 with 1/ε∞ of exact exchange, in one snapshot of PET-MAD's zero-point and 300 K vibrations. The channel's edges are HSE06's at r²SCAN's lattice, with the valence edge raised as spin–orbit coupling raises r²SCAN's. The code is our DFT code, but for the channel's lattice and spin–orbit shift and the glass's ε∞, which are VASP's.", "check_against_measurements": {"summary": "This method failed its check, against internal photoemission from one group on 12 channels and photoemission from seven groups on silicon. Between channels, a change in the insulator's conduction edge over the channel's valence edge was 0.68 eV off (root mean square), where 0.5 was allowed and predicting no change gives 0.70. A change of insulator was 0.69 eV off for electrons, against 0.64, and 0.87 for holes, against 0.92. Without silica, both were about twice as far off as predicting no change. Against internal photoemission, the conduction edges of insulators other than silica lay 0.5 eV too low on silicon, on average, and 0.5 eV too high on germanium. Barriers for holes were 0.7 eV too high on average, and Al₂O₃'s and HfO₂'s on silicon 0.9 to 2.3 eV too high. Nine of the alloy channels weren't compared, SiGe among them. The channel's gap, which the barrier for electrons subtracts, is unchecked, as are the density, the permittivity and the bonds.", "properties": {}}, "caveats": ["The potential feels no long-range field, and it sets where the ions near the interface end up, and so the interface's dipole. Melting eight pairs again in r²SCAN moved their mean barriers by up to 0.7 eV, and the standard errors leave that out.", "A stack has a gap if r²SCAN gives it over 0.3 eV at its one k-point. The others are averaged in, and the mean is unsound if they are the majority.", "By our own rule, a cell is partly crystallised if its cations' strongest Bragg peak is over half a perfect crystal's. Glassy ones have 0.15 to 0.4 of it, and some lie between.", "The hybrid's gaps of these glasses can miss those of real films by about 2 eV either way. Silica's is 9.9 eV against a measured 8.9 (Afanas'ev and Stesmans, 2000)."], "this_stack": {"electron_barrier_ev": 0.749, "hole_barrier_ev": 2.926, "r2scan_gap_at_one_k_point_ev": 1.244}, "mean_of_all_stacks": {"electron_barrier_ev": 0.778, "hole_barrier_ev": 2.897, "percent_with_a_gap": 100.0}, "partly_crystallised": false, "strongest_bragg_peak_of_the_cations": 0.175, "mean_atom_of_the_channel_faces": {"bonds_to_insulator_anions": 2.312, "bonds_to_insulator_cations": 0.0, "bonds_along_the_face": 0.0, "share_with_under_four_bonds": 0.0}, "largest_force_left_ev_angstrom": 0.13, "quench_ps": 13.8, "structure_from_learned_potential": {"lattice_angstrom": [[11.771, 0.0, 0.0], [0.0, 11.771, 0.0], [0.0, 0.0, 31.029]], "sites_fractional": [["Al", 0.9862, 0.0047, 0.4767], ["In", 0.2677, 0.2774, 0.4635], ["Al", 0.9793, 0.4852, 0.478], ["In", 0.2756, 0.7981, 0.4778], ["Al", 0.5348, 0.9899, 0.4876], ["In", 0.7227, 0.2364, 0.4742], ["Al", 0.4709, 0.4886, 0.4786], ["In", 0.7907, 0.7823, 0.4787], ["As", 0.1015, 0.3756, 0.4244], ["As", 0.404, 0.1317, 0.4272], ["As", 0.121, 0.8941, 0.4271], ["As", 0.3825, 0.6361, 0.4309], ["As", 0.6089, 0.3859, 0.4295], ["As", 0.8796, 0.1319, 0.4286], ["As", 0.6248, 0.8733, 0.4297], ["As", 0.9002, 0.6343, 0.4297], ["Al", 0.9981, 0.2475, 0.3782], ["In", 0.2615, 0.0138, 0.3801], ["Al", 0.0107, 0.7569, 0.3808], ["In", 0.2491, 0.5054, 0.381], ["Al", 0.5036, 0.2566, 0.379], ["In", 0.7493, 0.0001, 0.3797], ["Al", 0.5044, 0.7514, 0.3812], ["In", 0.7563, 0.509, 0.3827], ["As", 0.1142, 0.125, 0.3319], ["As", 0.3858, 0.375, 0.3319], ["As", 0.1142, 0.625, 0.3319], ["As", 0.3858, 0.875, 0.3319], ["As", 0.6142, 0.125, 0.3319], ["As", 0.8858, 0.375, 0.3319], ["As", 0.6142, 0.625, 0.3319], ["As", 0.8858, 0.875, 0.3319], ["Al", 0.0, 0.0, 0.2845], ["In", 0.25, 0.25, 0.2845], ["Al", 0.0, 0.5, 0.2845], ["In", 0.25, 0.75, 0.2845], ["Al", 0.5, 0.0, 0.2845], ["In", 0.75, 0.25, 0.2845], ["Al", 0.5, 0.5, 0.2845], ["In", 0.75, 0.75, 0.2845], ["As", 0.1142, 0.375, 0.2371], ["As", 0.3858, 0.125, 0.2371], ["As", 0.1142, 0.875, 0.2371], ["As", 0.3858, 0.625, 0.2371], ["As", 0.6142, 0.375, 0.2371], ["As", 0.8858, 0.125, 0.2371], ["As", 0.6142, 0.875, 0.2371], ["As", 0.8858, 0.625, 0.2371], ["Al", 0.0, 0.25, 0.1897], ["In", 0.25, 0.0, 0.1897], ["Al", 0.0, 0.75, 0.1897], ["In", 0.25, 0.5, 0.1897], ["Al", 0.5, 0.25, 0.1897], ["In", 0.75, 0.0, 0.1897], ["Al", 0.5, 0.75, 0.1897], ["In", 0.75, 0.5, 0.1897], ["As", 0.1142, 0.125, 0.1423], ["As", 0.3858, 0.375, 0.1423], ["As", 0.1142, 0.625, 0.1423], ["As", 0.3858, 0.875, 0.1423], ["As", 0.6142, 0.125, 0.1423], ["As", 0.8858, 0.375, 0.1423], ["As", 0.6142, 0.625, 0.1423], ["As", 0.8858, 0.875, 0.1423], ["Al", 0.0019, 0.9928, 0.0957], ["In", 0.2509, 0.2504, 0.0942], ["Al", 0.0108, 0.4931, 0.0949], ["In", 0.2562, 0.7415, 0.0911], ["Al", 0.4947, 0.0004, 0.0922], ["In", 0.75, 0.2505, 0.0984], ["Al", 0.505, 0.498, 0.0933], ["In", 0.7447, 0.757, 0.0941], ["As", 0.1299, 0.3797, 0.0444], ["As", 0.3819, 0.1302, 0.0413], ["As", 0.1085, 0.8679, 0.0463], ["As", 0.4066, 0.6253, 0.043], ["As", 0.6258, 0.3693, 0.0476], ["As", 0.8829, 0.1234, 0.0537], ["As", 0.6104, 0.8798, 0.0433], ["As", 0.89, 0.6238, 0.0531], ["Al", 0.9974, 0.2469, 0.007], ["In", 0.2197, 0.0174, 0.9998], ["Al", 0.9785, 0.7474, 0.9997], ["In", 0.3074, 0.4745, 0.9925], ["Al", 0.5129, 0.2547, 0.9952], ["In", 0.7166, 0.0528, 0.0029], ["Al", 0.5564, 0.7263, 0.9863], ["In", 0.7798, 0.4901, 0.0043], ["Ti", 0.3207, 0.0657, 0.5333], ["Ti", 0.8233, 0.2776, 0.666], ["Zr", 0.6494, 0.7101, 0.6911], ["Ti", 0.4128, 0.3319, 0.824], ["O", 0.2188, 0.0158, 0.5731], ["Zr", 0.1155, 0.1757, 0.5762], ["O", 0.118, 0.3263, 0.7364], ["O", 0.5653, 0.7139, 0.592], ["Zr", 0.3717, 0.4238, 0.5684], ["Ti", 0.6341, 0.6041, 0.5591], ["Zr", 0.8354, 0.3175, 0.9198], ["O", 0.8284, 0.7492, 0.8907], ["O", 0.9443, 0.9434, 0.906], ["O", 0.9322, 0.8038, 0.8049], ["O", 0.3815, 0.7388, 0.5339], ["O", 0.191, 0.14, 0.639], ["O", 0.8683, 0.4387, 0.5104], ["O", 0.5095, 0.3218, 0.5887], ["Ti", 0.5264, 0.0557, 0.7892], ["O", 0.4335, 0.5003, 0.6239], ["O", 0.6607, 0.7926, 0.9502], ["O", 0.2715, 0.1865, 0.9211], ["O", 0.9932, 0.5318, 0.5899], ["O", 0.4536, 0.8071, 0.9542], ["O", 0.4073, 0.1337, 0.8094], ["O", 0.3674, 0.3952, 0.5003], ["Zr", 0.8416, 0.3861, 0.5698], ["Ti", 0.3055, 0.7795, 0.9319], ["O", 0.6319, 0.8763, 0.6821], ["Zr", 0.1214, 0.5833, 0.9175], ["Ti", 0.391, 0.3283, 0.7247], ["Ti", 0.165, 0.2628, 0.7909], ["Zr", 0.0292, 0.9491, 0.7717], ["Zr", 0.9181, 0.6697, 0.7598], ["Zr", 0.5761, 0.479, 0.9315], ["O", 0.5257, 0.3127, 0.6907], ["O", 0.748, 0.2701, 0.7834], ["Zr", 0.4845, 0.6434, 0.8561], ["O", 0.5984, 0.1202, 0.7375], ["O", 0.2665, 0.8354, 0.7866], ["O", 0.1455, 0.1236, 0.7699], ["Ti", 0.9801, 0.0898, 0.9304], ["O", 0.9082, 0.3452, 0.9793], ["O", 0.8523, 0.1373, 0.9517], ["Ti", 0.6364, 0.2735, 0.7423], ["Zr", 0.3054, 0.9975, 0.6382], ["O", 0.7863, 0.1159, 0.6758], ["O", 0.6636, 0.3162, 0.9173], ["O", 0.1197, 0.4437, 0.8712], ["O", 0.512, 0.327, 0.7731], ["O", 0.4799, 0.2456, 0.8729], ["O", 0.0379, 0.0274, 0.7073], ["O", 0.0081, 0.6904, 0.6534], ["Ti", 0.243, 0.8606, 0.8425], ["O", 0.6926, 0.9817, 0.9189], ["O", 0.0194, 0.3075, 0.8122], ["O", 0.6007, 0.1206, 0.5035], ["Zr", 0.6225, 0.1487, 0.8944], ["O", 0.3592, 0.7757, 0.874], ["O", 0.2291, 0.6574, 0.7221], ["O", 0.8748, 0.8434, 0.9804], ["O", 0.0979, 0.4893, 0.5115], ["O", 0.337, 0.4685, 0.7047], ["O", 0.2464, 0.5559, 0.5713], ["Zr", 0.6145, 0.0352, 0.6711], ["Ti", 0.7953, 0.8581, 0.9318], ["O", 0.6377, 0.5609, 0.8703], ["O", 0.447, 0.682, 0.7941], ["O", 0.2993, 0.355, 0.7783], ["O", 0.0281, 0.2249, 0.9024], ["O", 0.5765, 0.7971, 0.8689], ["O", 0.2266, 0.1855, 0.5204], ["O", 0.1522, 0.7524, 0.8843], ["Ti", 0.9896, 0.5259, 0.6532], ["O", 0.0192, 0.6516, 0.9597], ["O", 0.7979, 0.1833, 0.8737], ["O", 0.7161, 0.2821, 0.6215], ["O", 0.9119, 0.0597, 0.7912], ["O", 0.8848, 0.4099, 0.6412], ["O", 0.2533, 0.264, 0.8479], ["Zr", 0.1317, 0.1787, 0.7002], ["O", 0.0696, 0.1251, 0.9791], ["O", 0.5854, 0.9011, 0.5297], ["O", 0.9844, 0.5517, 0.716], ["O", 0.0417, 0.0602, 0.5252], ["O", 0.4333, 0.1135, 0.5648], ["O", 0.8784, 0.9024, 0.6657], ["Ti", 0.4903, 0.823, 0.5624], ["O", 0.8769, 0.4076, 0.8662], ["O", 0.9896, 0.6132, 0.8721], ["O", 0.2532, 0.6446, 0.953], ["O", 0.5163, 0.5279, 0.5306], ["Ti", 0.1747, 0.2987, 0.9024], ["O", 0.0067, 0.3086, 0.5705], ["O", 0.8667, 0.5649, 0.8096], ["O", 0.236, 0.9045, 0.9483], ["O", 0.3825, 0.9541, 0.4973], ["Zr", 0.9905, 0.8041, 0.8657], ["O", 0.7445, 0.2622, 0.5407], ["O", 0.9766, 0.2153, 0.6714], ["O", 0.7621, 0.6842, 0.6439], ["O", 0.2267, 0.3374, 0.5804], ["O", 0.6428, 0.0581, 0.6086], ["Ti", 0.5546, 0.886, 0.9123], ["O", 0.6229, 0.0756, 0.8327], ["O", 0.0935, 0.921, 0.8325], ["Zr", 0.1551, 0.775, 0.6829], ["Zr", 0.5887, 0.4105, 0.6401], ["Ti", 0.0093, 0.474, 0.8306], ["Ti", 0.3975, 0.5945, 0.6745], ["O", 0.089, 0.5398, 0.7882], ["Ti", 0.3599, 0.1253, 0.8751], ["Zr", 0.6027, 0.1779, 0.569], ["O", 0.1939, 0.418, 0.9425], ["O", 0.7227, 0.6705, 0.523], ["Zr", 0.1567, 0.5018, 0.7277], ["O", 0.1567, 0.7992, 0.5331], ["O", 0.2534, 0.9113, 0.69], ["Zr", 0.8071, 0.5747, 0.8738], ["O", 0.4321, 0.47, 0.8403], ["O", 0.7798, 0.4945, 0.934], ["O", 0.1256, 0.4707, 0.6617], ["O", 0.7363, 0.3499, 0.7046], ["O", 0.767, 0.6961, 0.7365], ["O", 0.4508, 0.5799, 0.9153], ["Ti", 0.1136, 0.4575, 0.5665], ["O", 0.378, 0.8688, 0.6008], ["O", 0.3061, 0.2167, 0.7082], ["Zr", 0.0409, 0.9083, 0.5621], ["O", 0.285, 0.999, 0.8593], ["O", 0.9109, 0.8139, 0.5808], ["O", 0.0354, 0.8025, 0.7335], ["O", 0.9951, 0.0491, 0.6073], ["O", 0.2902, 0.6789, 0.6448], ["O", 0.4605, 0.7212, 0.7059], ["O", 0.4489, 0.0512, 0.6613], ["O", 0.4793, 0.0324, 0.9011], ["O", 0.1452, 0.8384, 0.6166], ["Zr", 0.257, 0.7325, 0.5821], ["Ti", 0.4014, 0.7879, 0.7581], ["Zr", 0.8707, 0.2071, 0.8169], ["O", 0.7003, 0.4887, 0.5911], ["Ti", 0.8834, 0.773, 0.6345], ["O", 0.9187, 0.8905, 0.5015], ["O", 0.598, 0.1534, 0.9688], ["O", 0.4577, 0.374, 0.9671], ["Ti", 0.9299, 0.0479, 0.6622], ["O", 0.5708, 0.5557, 0.678], ["O", 0.488, 0.9101, 0.7712], ["O", 0.6116, 0.5857, 0.9802]]}, "structure_after_r2scan": {"lattice_angstrom": [[11.771, 0.0, 0.0], [0.0, 11.771, 0.0], [0.0, 0.0, 31.029]], "sites_fractional": [["Al", 0.9826, 0.9987, 0.4754], ["In", 0.2616, 0.2718, 0.4628], ["Al", 0.9773, 0.4779, 0.4768], ["In", 0.2718, 0.7888, 0.4771], ["Al", 0.5309, 0.9794, 0.4874], ["In", 0.7181, 0.2286, 0.4721], ["Al", 0.4667, 0.4822, 0.4782], ["In", 0.7867, 0.774, 0.4792], ["As", 0.0991, 0.3722, 0.4235], ["As", 0.4015, 0.1293, 0.4279], ["As", 0.119, 0.8891, 0.4273], ["As", 0.3817, 0.6317, 0.4308], ["As", 0.6061, 0.3817, 0.4293], ["As", 0.8788, 0.13, 0.4282], ["As", 0.6242, 0.8672, 0.4297], ["As", 0.899, 0.6309, 0.43], ["Al", 0.9956, 0.2451, 0.3772], ["In", 0.2593, 0.0114, 0.3804], ["Al", 0.0079, 0.7546, 0.3806], ["In", 0.2474, 0.503, 0.3807], ["Al", 0.5006, 0.2535, 0.3791], ["In", 0.7476, 0.9976, 0.3799], ["Al", 0.5024, 0.7492, 0.381], ["In", 0.754, 0.5066, 0.383], ["As", 0.1142, 0.125, 0.3319], ["As", 0.3858, 0.375, 0.3319], ["As", 0.1142, 0.625, 0.3319], ["As", 0.3858, 0.875, 0.3319], ["As", 0.6142, 0.125, 0.3319], ["As", 0.8858, 0.375, 0.3319], ["As", 0.6142, 0.625, 0.3319], ["As", 0.8858, 0.875, 0.3319], ["Al", 0.0, 0.0, 0.2845], ["In", 0.25, 0.25, 0.2845], ["Al", 0.0, 0.5, 0.2845], ["In", 0.25, 0.75, 0.2845], ["Al", 0.5, 0.0, 0.2845], ["In", 0.75, 0.25, 0.2845], ["Al", 0.5, 0.5, 0.2845], ["In", 0.75, 0.75, 0.2845], ["As", 0.1142, 0.375, 0.2371], ["As", 0.3858, 0.125, 0.2371], ["As", 0.1142, 0.875, 0.2371], ["As", 0.3858, 0.625, 0.2371], ["As", 0.6142, 0.375, 0.2371], ["As", 0.8858, 0.125, 0.2371], ["As", 0.6142, 0.875, 0.2371], ["As", 0.8858, 0.625, 0.2371], ["Al", 0.0, 0.25, 0.1897], ["In", 0.25, 0.0, 0.1897], ["Al", 0.0, 0.75, 0.1897], ["In", 0.25, 0.5, 0.1897], ["Al", 0.5, 0.25, 0.1897], ["In", 0.75, 0.0, 0.1897], ["Al", 0.5, 0.75, 0.1897], ["In", 0.75, 0.5, 0.1897], ["As", 0.1142, 0.125, 0.1423], ["As", 0.3858, 0.375, 0.1423], ["As", 0.1142, 0.625, 0.1423], ["As", 0.3858, 0.875, 0.1423], ["As", 0.6142, 0.125, 0.1423], ["As", 0.8858, 0.375, 0.1423], ["As", 0.6142, 0.625, 0.1423], ["As", 0.8858, 0.875, 0.1423], ["Al", 0.0008, 0.9933, 0.0952], ["In", 0.2502, 0.2506, 0.0939], ["Al", 0.009, 0.4936, 0.0945], ["In", 0.2553, 0.7427, 0.0912], ["Al", 0.4947, 0.9998, 0.0924], ["In", 0.7507, 0.2501, 0.0983], ["Al", 0.5034, 0.4986, 0.093], ["In", 0.7433, 0.7585, 0.0945], ["As", 0.1274, 0.3789, 0.0434], ["As", 0.3796, 0.1268, 0.041], ["As", 0.1059, 0.8658, 0.0451], ["As", 0.4034, 0.6254, 0.0423], ["As", 0.6226, 0.3663, 0.047], ["As", 0.881, 0.1222, 0.0526], ["As", 0.6086, 0.8785, 0.0429], ["As", 0.8874, 0.6249, 0.0524], ["Al", 0.9953, 0.2448, 0.0063], ["In", 0.2166, 0.0158, 0.9985], ["Al", 0.9741, 0.7465, 0.9982], ["In", 0.3026, 0.4727, 0.9918], ["Al", 0.5095, 0.2492, 0.995], ["In", 0.7156, 0.0509, 0.0024], ["Al", 0.5514, 0.7257, 0.9867], ["In", 0.7695, 0.4947, 0.0045], ["Ti", 0.3141, 0.0566, 0.5303], ["Ti", 0.811, 0.263, 0.6632], ["Zr", 0.6431, 0.6974, 0.6874], ["Ti", 0.3996, 0.3244, 0.8219], ["O", 0.2153, 0.0079, 0.5719], ["Zr", 0.1097, 0.1669, 0.5747], ["O", 0.1032, 0.3138, 0.7351], ["O", 0.5596, 0.7027, 0.5942], ["Zr", 0.3653, 0.4132, 0.567], ["Ti", 0.6274, 0.5942, 0.5597], ["Zr", 0.8281, 0.3132, 0.9199], ["O", 0.8235, 0.7459, 0.8907], ["O", 0.9427, 0.9402, 0.9035], ["O", 0.9206, 0.795, 0.8039], ["O", 0.3774, 0.7278, 0.5348], ["O", 0.1794, 0.1291, 0.6384], ["O", 0.8645, 0.4315, 0.5085], ["O", 0.5023, 0.3109, 0.5871], ["Ti", 0.5194, 0.0491, 0.7877], ["O", 0.4281, 0.4895, 0.6226], ["O", 0.6565, 0.793, 0.9507], ["O", 0.2617, 0.1768, 0.9186], ["O", 0.9809, 0.5195, 0.5881], ["O", 0.4488, 0.799, 0.9524], ["O", 0.398, 0.1241, 0.8073], ["O", 0.3622, 0.3888, 0.4994], ["Zr", 0.8366, 0.3782, 0.5673], ["Ti", 0.2991, 0.7732, 0.9309], ["O", 0.621, 0.863, 0.6784], ["Zr", 0.1139, 0.5778, 0.9164], ["Ti", 0.3773, 0.3173, 0.7228], ["Ti", 0.1503, 0.2535, 0.7899], ["Zr", 0.0135, 0.9369, 0.77], ["Zr", 0.9067, 0.6583, 0.759], ["Zr", 0.5701, 0.4727, 0.9323], ["O", 0.5093, 0.2996, 0.6882], ["O", 0.7388, 0.2623, 0.7784], ["Zr", 0.4794, 0.6347, 0.8561], ["O", 0.587, 0.1123, 0.735], ["O", 0.2699, 0.8165, 0.7854], ["O", 0.1315, 0.114, 0.7695], ["Ti", 0.977, 0.0852, 0.9294], ["O", 0.9061, 0.3393, 0.9775], ["O", 0.846, 0.1312, 0.9487], ["Ti", 0.6227, 0.2655, 0.7393], ["Zr", 0.2899, 0.9834, 0.6374], ["O", 0.7751, 0.1025, 0.6735], ["O", 0.6541, 0.3129, 0.9165], ["O", 0.1117, 0.4382, 0.8694], ["O", 0.4989, 0.3173, 0.7707], ["O", 0.4694, 0.2373, 0.8704], ["O", 0.0237, 0.0156, 0.7062], ["O", 0.0046, 0.6792, 0.6504], ["Ti", 0.2386, 0.8481, 0.8403], ["O", 0.6871, 0.9776, 0.9149], ["O", 0.0043, 0.2985, 0.8111], ["O", 0.6031, 0.1075, 0.5022], ["Zr", 0.6139, 0.1461, 0.8933], ["O", 0.3514, 0.7623, 0.8726], ["O", 0.2116, 0.6427, 0.7214], ["O", 0.8725, 0.8454, 0.979], ["O", 0.0938, 0.4786, 0.5115], ["O", 0.3239, 0.4572, 0.7024], ["O", 0.2388, 0.5454, 0.5717], ["Zr", 0.6004, 0.0227, 0.6694], ["Ti", 0.7901, 0.857, 0.9308], ["O", 0.6312, 0.5553, 0.8706], ["O", 0.4556, 0.6696, 0.793], ["O", 0.2855, 0.3455, 0.7764], ["O", 0.021, 0.2191, 0.9007], ["O", 0.5686, 0.7912, 0.8687], ["O", 0.2181, 0.1765, 0.5184], ["O", 0.1456, 0.7467, 0.8834], ["Ti", 0.9763, 0.5144, 0.6512], ["O", 0.0115, 0.6509, 0.9573], ["O", 0.7858, 0.1847, 0.8715], ["O", 0.7064, 0.2661, 0.6188], ["O", 0.8976, 0.0477, 0.7898], ["O", 0.8744, 0.396, 0.6396], ["O", 0.2427, 0.2563, 0.846], ["Zr", 0.1185, 0.1663, 0.6993], ["O", 0.0648, 0.1226, 0.978], ["O", 0.5767, 0.8893, 0.5299], ["O", 0.9697, 0.5413, 0.7134], ["O", 0.0368, 0.0516, 0.5246], ["O", 0.4301, 0.106, 0.5591], ["O", 0.8692, 0.8882, 0.6643], ["Ti", 0.4847, 0.8119, 0.564], ["O", 0.8707, 0.4061, 0.8671], ["O", 0.9837, 0.6091, 0.8701], ["O", 0.2453, 0.6389, 0.9523], ["O", 0.5096, 0.5199, 0.5307], ["Ti", 0.1673, 0.2939, 0.901], ["O", 0.9995, 0.2975, 0.5691], ["O", 0.8544, 0.5578, 0.8096], ["O", 0.2338, 0.9, 0.9471], ["O", 0.3768, 0.9431, 0.4952], ["Zr", 0.9846, 0.7983, 0.8644], ["O", 0.7393, 0.2553, 0.5386], ["O", 0.9649, 0.202, 0.6696], ["O", 0.7606, 0.6679, 0.6417], ["O", 0.2202, 0.326, 0.5792], ["O", 0.6294, 0.0469, 0.6072], ["Ti", 0.55, 0.8822, 0.9116], ["O", 0.616, 0.0754, 0.8304], ["O", 0.0895, 0.907, 0.8282], ["Zr", 0.1457, 0.7641, 0.6827], ["Zr", 0.5826, 0.3967, 0.6392], ["Ti", 0.9968, 0.4668, 0.8303], ["Ti", 0.3912, 0.5809, 0.6727], ["O", 0.0722, 0.5281, 0.7856], ["Ti", 0.352, 0.1159, 0.8732], ["Zr", 0.5986, 0.1686, 0.567], ["O", 0.1901, 0.4117, 0.9406], ["O", 0.715, 0.6621, 0.5236], ["Zr", 0.1416, 0.4895, 0.7254], ["O", 0.1521, 0.7898, 0.5329], ["O", 0.2387, 0.9029, 0.6907], ["Zr", 0.7999, 0.5719, 0.8747], ["O", 0.4218, 0.4618, 0.8378], ["O", 0.7726, 0.4897, 0.9342], ["O", 0.1113, 0.4562, 0.6597], ["O", 0.7167, 0.3409, 0.6988], ["O", 0.7577, 0.6857, 0.7342], ["O", 0.441, 0.5655, 0.9138], ["Ti", 0.1065, 0.447, 0.5664], ["O", 0.3708, 0.8573, 0.6013], ["O", 0.2922, 0.2047, 0.7075], ["Zr", 0.0336, 0.8987, 0.5601], ["O", 0.2809, 0.9863, 0.8571], ["O", 0.9057, 0.8006, 0.5785], ["O", 0.0228, 0.7901, 0.7319], ["O", 0.9872, 0.0356, 0.6061], ["O", 0.2843, 0.6682, 0.6448], ["O", 0.4531, 0.7069, 0.7052], ["O", 0.4349, 0.037, 0.6598], ["O", 0.4722, 0.027, 0.8998], ["O", 0.1416, 0.8323, 0.6165], ["Zr", 0.2508, 0.7226, 0.5817], ["Ti", 0.4064, 0.7761, 0.7582], ["Zr", 0.8566, 0.1965, 0.8142], ["O", 0.6935, 0.4763, 0.5902], ["Ti", 0.8792, 0.7606, 0.6323], ["O", 0.9152, 0.885, 0.5009], ["O", 0.5934, 0.1481, 0.9675], ["O", 0.4526, 0.3687, 0.9674], ["Ti", 0.919, 0.0345, 0.6601], ["O", 0.5646, 0.5429, 0.6765], ["O", 0.4906, 0.9007, 0.7703], ["O", 0.6062, 0.5853, 0.9792]]}, "definitions": "The barrier for holes is the channel's valence edge less the insulator's, and that for electrons is the insulator's conduction edge less the channel's. By our own rule, the glass's valence edge passes over one filled level for every 20 anions, which in oxides usually puts it 0.2 to 0.7 eV under the highest, and with nitrogen can put it further. Its conduction edge passes over up to as many empty levels that are spread over fewer than ten atoms.", "run_times": ["r²SCAN and HSE06 on the channel's crystal in our DFT code (8 atoms): 322 s on 16 vCPUs (Intel Xeon).", "melt, quench and vibrations of the glass with PET-MAD, 6 runs (102 atoms): 2,194 to 2,391 s each on 4 vCPUs (AMD EPYC).", "r²SCAN relaxation of the glass in our DFT code, 6 runs (102 atoms): 197 to 499 s each on 16 vCPUs (AMD EPYC, Intel Xeon).", "levels of the glass in our DFT code, once with HSE06 and twice with dielectric-dependent PBE0, 6 runs (102 atoms): 235 to 351 s each on 16 vCPUs (AMD EPYC, Intel Xeon).", "melt and quench of the insulator on the channel with PET-MAD, 10 runs (238 atoms): 1,119 to 3,636 s each on 16 vCPUs (AMD EPYC).", "r²SCAN relaxation of the stack in our DFT code, 10 runs (238 atoms): 207 to 427 s each on 16 vCPUs (AMD EPYC, Intel Xeon)."]}